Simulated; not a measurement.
{"material": "amorphous Si₈₉La₆P₅ oxide", "family": "silicate glasses and oxynitrides", "design": {"base": "Si", "second": "La", "second_percent": 6, "third": "P", "third_percent": 5, "fourth": null, "fourth_percent": 0, "nitrogen": 0}, "nominal_atomic_percent": {"La": 2.0, "O": 66.61, "P": 1.67, "Si": 29.72}, "method": "One cell of this glass, which learned potentials quenched from the melt and DFT then relaxed. One cell's values scatter about the glass's. Springs kept the hot anions from pairing. So fast a quench leaves more disorder than a real glass has, and the composition may really crystallise or unmix. VASP then calculated the cells in r²SCAN+rVV10 at one k-point, without spin. A cell counts as relaxed if no force is over 0.15 eV/Å. A learned potential proposes how the ions follow a strain or a field, and directions in which it slides are pinned. That can leave one cell's modulus a fifth too high. The moduli are Voigt's averages, an upper bound. Neighbours are counted within 1.32 times the cation's usual distance to its three nearest anions, and their means are over the cations. The mean bond length averages each kind of bond's median. The formation energy is from the elements' crystals and molecules, whose runs had their own cutoff and k-meshes, with no correction. The electrons' responses are plain r²SCAN's. The spectrum is of independent electrons on a finer mesh, with the empty bands raised by HSE06's shift. Tauc's line is fitted where α is 30,000 to 200,000 per cm, and no gap is given where it ends well below the cells' lowest transitions. The index is at 633 nm, from ε∞ in a finite field, with that spectrum's dispersion.", "check_against_measurements": {"summary": "Against measurements on dense films and bulk glasses of oxides and oxynitrides, this method's mean error, and its root-mean-square error in a change, were: density 1% low and 5% (45 cases); Young's modulus 18% low and 21% (29 cases); index 1% high and 3% (34 cases); dielectric constant κ 3% low and 37% (76 cases); Tauc gap 13% low and 23% (31 cases, and 1 with no value). Over amorphous materials of all sorts, they were 1% high and 2% for 50 bond lengths, and 1% high and 13% for 53 coordination numbers. No formation energy or thermal conductivity was compared.", "properties": {"density": {"bar": "met", "least_change_taken_as_resolved": "12%"}, "Young's modulus": {"bar": "missed, with an error in a change of 21% (23% among films), against a bar of 11% and 64% for predicting no change", "least_change_taken_as_resolved": "26%"}, "refractive index": {"bar": "missed, with an error in a change of 4.1% among films, against a bar of 3.5% and 19% for predicting no change", "least_change_taken_as_resolved": "7%"}, "dielectric constant κ": {"bar": "missed, with an error in a change of 37% (45% among films), against a bar of 15% and 90% for predicting no change", "least_change_taken_as_resolved": "45%"}, "Tauc gap": {"bar": "missed, with an error in a change of 23%, against a bar of 9% and 39% for predicting no change", "least_change_taken_as_resolved": "26%"}, "mean bond length": {"bar": "missed, with an error in a change of 2.7% among films, against a bar of 2% and 22% for predicting no change", "least_change_taken_as_resolved": "4%"}, "mean coordination number": {"bar": "missed, with an error in a change of 13% (15% among films), against a bar of 10% and 69% for predicting no change", "least_change_taken_as_resolved": "17%"}}}, "atoms_in_the_cell": {"La": 2, "O": 66, "P": 2, "Si": 29}, "density_g_per_cm3": 2.371, "youngs_modulus_gpa": 48.901, "mean_coordination": 4.121, "mean_bond_length_angstrom": 1.694, "formation_energy_ev_per_atom": -2.957, "bulk_modulus_gpa": 32.828, "shear_modulus_gpa": 19.533, "failures": [], "structure_from_the_learned_potential": {"cubic_cell_side_angstrom": 11.546, "positions_angstrom": {"La": [[5.48, 4.498, 2.775], [8.419, 2.874, 4.378]], "O": [[8.758, 7.724, 2.049], [10.089, 8.588, 8.945], [8.474, 1.21, 2.33], [10.926, 3.363, 10.237], [9.084, 11.474, 5.619], [10.828, 8.24, 11.444], [2.777, 9.293, 8.246], [10.376, 9.374, 6.492], [2.511, 10.818, 4.308], [10.698, 2.481, 4.659], [10.552, 2.31, 1.175], [1.457, 1.52, 5.08], [4.035, 5.96, 3.487], [7.172, 6.985, 6.358], [3.927, 3.649, 10.089], [3.461, 3.613, 7.477], [7.024, 2.513, 9.084], [4.286, 3.601, 5.053], [8.38, 2.461, 11.369], [8.665, 2.009, 7.096], [7.098, 4.864, 4.729], [1.679, 8.299, 10.473], [4.012, 3.762, 1.289], [4.198, 8.698, 10.191], [6.118, 2.222, 3.943], [2.835, 5.749, 5.816], [8.813, 9.674, 10.855], [5.893, 9.139, 5.22], [7.619, 4.39, 7.215], [6.73, 8.806, 0.652], [2.392, 1.761, 9.138], [1.377, 9.002, 6.151], [3.458, 1.474, 11.508], [0.685, 3.519, 6.445], [2.533, 10.849, 10.362], [2.324, 11.283, 6.873], [6.143, 2.296, 6.557], [5.587, 8.553, 7.81], [11.176, 1.218, 6.738], [4.101, 1.026, 5.432], [7.844, 9.458, 6.742], [6.212, 7.113, 9.912], [0.55, 10.223, 8.258], [8.678, 6.982, 10.59], [6.349, 7.913, 3.024], [6.99, 10.587, 3.19], [6.435, 9.881, 9.879], [9.683, 11.221, 8.195], [11.122, 8.397, 2.899], [1.445, 6.709, 3.771], [0.229, 6.036, 10.468], [4.535, 9.857, 3.059], [2.079, 8.987, 2.531], [3.376, 8.191, 4.673], [0.814, 1.143, 11.171], [8.422, 3.702, 2.236], [1.168, 3.75, 0.172], [6.852, 6.272, 0.891], [5.248, 5.351, 6.706], [5.857, 2.648, 11.466], [9.334, 10.29, 2.097], [8.984, 9.039, 4.329], [1.108, 6.984, 1.201], [7.291, 11.294, 0.612], [7.264, 4.704, 10.432], [1.622, 4.365, 9.107]], "P": [[1.734, 9.876, 7.25], [0.238, 2.33, 5.727]], "Si": [[5.954, 9.389, 3.63], [9.652, 0.732, 6.955], [7.29, 9.978, 11.234], [7.191, 7.662, 1.684], [1.031, 7.751, 2.621], [9.044, 9.825, 5.721], [0.601, 4.484, 10.33], [8.944, 2.489, 1.335], [6.784, 5.419, 6.205], [7.999, 11.225, 2.086], [2.84, 3.324, 8.925], [3.095, 9.451, 3.694], [2.752, 9.327, 9.882], [0.634, 7.378, 11.273], [7.313, 2.825, 7.548], [10.534, 9.824, 8.027], [2.604, 0.423, 5.407], [2.304, 0.897, 10.53], [9.611, 8.864, 2.835], [0.056, 2.534, 11.525], [5.602, 8.542, 9.425], [3.867, 4.613, 6.284], [7.244, 6.253, 10.805], [5.166, 2.22, 5.228], [2.936, 6.629, 4.438], [6.575, 8.482, 6.531], [7.117, 3.092, 10.59], [4.234, 2.914, 11.522], [9.579, 8.325, 10.454]]}}, "structure_relaxed_by_dft": {"cubic_cell_side_angstrom": 11.568, "positions_angstrom": {"La": [[5.455, 4.508, 2.789], [8.439, 2.898, 4.382]], "O": [[8.783, 7.737, 2.054], [10.12, 8.617, 8.968], [8.484, 1.211, 2.329], [10.943, 3.37, 10.241], [9.114, 11.509, 5.633], [10.845, 8.241, 11.467], [2.743, 9.274, 8.251], [10.391, 9.406, 6.51], [2.558, 10.841, 4.323], [10.719, 2.519, 4.746], [10.568, 2.295, 1.153], [1.428, 1.471, 5.104], [4.036, 5.99, 3.52], [7.204, 7.009, 6.358], [3.924, 3.653, 10.119], [3.503, 3.641, 7.508], [7.041, 2.524, 9.094], [4.291, 3.617, 5.074], [8.385, 2.463, 11.392], [8.679, 2.022, 7.102], [7.097, 4.874, 4.73], [1.682, 8.319, 10.514], [4.018, 3.746, 1.292], [4.203, 8.721, 10.185], [6.124, 2.229, 3.959], [2.832, 5.766, 5.844], [8.829, 9.686, 10.883], [5.897, 9.155, 5.224], [7.63, 4.408, 7.215], [6.757, 8.823, 0.659], [2.411, 1.766, 9.134], [1.355, 9.05, 6.142], [3.458, 1.465, 11.511], [0.786, 3.48, 6.488], [2.534, 10.868, 10.341], [2.345, 11.287, 6.896], [6.15, 2.313, 6.576], [5.609, 8.564, 7.818], [11.199, 1.229, 6.789], [4.099, 1.048, 5.473], [7.858, 9.489, 6.741], [6.216, 7.125, 9.938], [0.545, 10.256, 8.26], [8.693, 6.998, 10.594], [6.38, 7.92, 3.033], [6.998, 10.602, 3.188], [6.451, 9.888, 9.897], [9.692, 11.254, 8.22], [11.141, 8.423, 2.905], [1.439, 6.728, 3.795], [0.249, 6.043, 10.503], [4.547, 9.84, 3.047], [2.078, 9.001, 2.557], [3.369, 8.213, 4.708], [0.812, 1.141, 11.152], [8.457, 3.704, 2.239], [1.17, 3.738, 0.157], [6.877, 6.287, 0.887], [5.26, 5.389, 6.699], [5.862, 2.644, 11.472], [9.34, 10.308, 2.095], [9.006, 9.07, 4.335], [1.111, 7.005, 1.218], [7.298, 11.318, 0.605], [7.271, 4.713, 10.447], [1.627, 4.369, 9.124]], "P": [[1.724, 9.894, 7.259], [0.259, 2.32, 5.778]], "Si": [[5.97, 9.396, 3.632], [9.669, 0.742, 6.976], [7.304, 9.996, 11.254], [7.215, 7.674, 1.686], [1.026, 7.769, 2.641], [9.065, 9.856, 5.727], [0.601, 4.487, 10.344], [8.961, 2.484, 1.332], [6.801, 5.444, 6.206], [8.005, 11.246, 2.082], [2.851, 3.335, 8.938], [3.111, 9.464, 3.708], [2.75, 9.335, 9.889], [0.635, 7.389, 11.309], [7.329, 2.843, 7.557], [10.547, 9.855, 8.045], [2.615, 0.415, 5.43], [2.306, 0.893, 10.523], [9.628, 8.886, 2.839], [0.05, 2.526, 11.525], [5.615, 8.553, 9.435], [3.878, 4.637, 6.303], [7.26, 6.264, 10.822], [5.173, 2.233, 5.247], [2.93, 6.65, 4.469], [6.593, 8.504, 6.534], [7.127, 3.099, 10.605], [4.239, 2.904, 11.541], [9.599, 8.341, 10.473]]}}, "run_times": ["melt and quench on the learned potential PET-MAD-S 1.6 (with VASP's single points, to correct its pressure), 6 runs (99 to 102 atoms): 4,787 to 13,828 s each on 4 vCPUs (AMD EPYC, Intel Xeon).", "r²SCAN+rVV10 relaxation in VASP, 6 runs (99 to 102 atoms): 340 to 1,057 s each on 16 vCPUs (AMD EPYC, Intel Xeon).", "r²SCAN response to a field in VASP, 4 runs (101 to 102 atoms): 1,209 to 1,909 s each on 16 vCPUs (AMD EPYC, Intel Xeon).", "r²SCAN response to a field in VASP (again, by damped steps, as the Born charges had missed their sum rule), 2 runs (102 atoms): 1,024 to 2,123 s each on 16 vCPUs (AMD EPYC, Intel Xeon).", "r²SCAN+rVV10 force constants in VASP, 4 runs (101 to 102 atoms): 538 to 1,034 s each on 16 vCPUs (AMD EPYC, Intel Xeon).", "r²SCAN+rVV10 elastic constants in VASP, 6 runs (99 to 102 atoms): 1,061 to 2,544 s each on 16 vCPUs (AMD EPYC, Intel Xeon).", "HSE06 levels in VASP, 4 runs (101 to 102 atoms): 163 to 238 s each on 16 vCPUs (AMD EPYC, Intel Xeon).", "r²SCAN optical spectrum in VASP, 4 runs (101 to 102 atoms): 689 to 1,298 s each on 16 vCPUs (AMD EPYC)."]}